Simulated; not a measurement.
{"property": "core-level binding energies and their shifts (XPS)", "surface": "bare Cu(111)", "species": "BuOH (butanol), adsorbed whole. Its O is bonded to 1 Cu of the surface.", "structure_from": "r²SCAN+rVV10 in our DFT code relaxed it, after a search with a learned potential. It's the lowest structure found in which the adsorbate stays whole, and its reactions, which may lead lower, weren't searched for. In that functional it lies at -0.86 eV from the clean slab and the free adsorbate.", "series": ["Core levels after adsorption of water and the alcohols, ROH, on bare Cu(111), changing the group R", "Core levels after adsorption of butyl compounds, BuX, on bare Cu(111), changing the head group X", "Core levels after adsorption of BuOH on the close-packed faces of bare metals, changing the metal", "Core levels after adsorption of BuOH on the metals, nitrides and oxides that meet in selective deposition, changing the surface"], "slab": "The slab was cut from the bulk crystal, with 4 atomic layers. The lowest 2 are held at the bulk's places. Here its cell has 64 Cu, 4 C, O and 10 H in all, on 0.88 nm², which makes 1.14 of the added species per nm².", "definition": "A binding energy is the energy that takes one electron out of that atom's core shell, with the other electrons relaxed and the nuclei held, as in the main line of an X-ray photoelectron spectrum (XPS). It counts from the Fermi level. For a shift from a gas, the clean face's work function is added. A shift is this line less the other, so that a positive one is a higher binding energy. Its initial-state part is the change in the depth of the shell's Kohn–Sham level without a hole, and its final-state part is the rest, which is negative where the hole is better screened. Satellites, multiplets and vibrations are left out.", "method": "Plane-wave PAW DFT in VASP 6.6.1, in r²SCAN, RPBE and PBEsol, all on that one structure, with a cutoff of 450 eV, real-space projectors, Gaussian smearing of 0.15 eV, a shifted 4×4 mesh, and the Coulomb kernel cut off across the vacuum. The PAW files are Cu, C, O and H. Each energy is the difference of two self-consistent total energies, with and without the hole (ΔSCF). The hole is spherical and has no spin, and the rest of the core is frozen. The runs have no spin. The electron goes to the Fermi level. Our own classical correction, for a charge and its mirror image with the calculated dipole, takes out the repulsion of the hole's periodic images. Charges are Bader's, from critic2, and count the hole's own. They're only a rough guide to a shift, since a hole makes its atom's basin swell, and the border between two atoms of one element moves easily. So a species' gain of Bader electrons overstates what the hole draws from the slab, most of all where its atom is bonded to the surface. A bond here is a distance within about 0.4 Å of the sum of two covalent radii.", "scale": "The calculation gives only differences, so each functional is made to match one measured line of each element, which no shift depends on: O 1s at 539.9 eV in H2O gas (as given by Ozaki et al., 2016); C 1s at 290.84 eV in CH4 gas (as given by Wang and Chong, 2025); Cu 2p3/2 at 932.7 eV from the Fermi level in copper (as given by the X-Ray Data Booklet).", "known_errors": "Our lab check was on faces of metals, clean and with atoms or small molecules. r²SCAN missed 19 measured shifts of the substrate's own top atoms by 0.07 eV on average, or 20% of their mean size (RPBE by 0.06 eV and PBEsol by 0.06 eV), and by 0.1 at most, and had the right sign in 15 of the 15 of 0.2 eV or more. It missed 34 binding energies by 0.20 eV on average, or 0.05% (RPBE by 0.26 eV and PBEsol by 0.27 eV), and by 0.7 at most. In a change of those from one species or surface to another it missed by 0.29 eV, or 23% of the changes' mean size. That met our own marks. It had no case like this one, with such a species on this sort of substrate, so these values' errors may be larger. On the molecules by which we chose the PAW files, r²SCAN's shifts differed on average from those of all-electron PySCF, whose whole core relaxes, by 0.03 eV for O (2%; 8 molecules; 0.05 eV in the final-state part alone), 0.05 eV for C (1%; 10 molecules; 0.03 eV in the final-state part alone) and 0.09 eV for Cu (16%; 3 molecules; 0.10 eV in the final-state part alone). In tests on Al, Cu or Ru, a line moved by 0.02 eV on average and 0.07 at most with the holes twice as far apart, at the same coverage (6 holes, in PBEsol); by 0.01 eV on average and 0.02 at most with a finer k-mesh (6 holes, in PBEsol); by 0.04 eV on average and 0.14 at most with a cutoff of 600 eV and exact projectors (6 holes, in r²SCAN). At the top of a tall species the holes' distance moved one by 0.11 eV. No thicker slab of a metal was tested. No shift of a surface species from a free molecule was checked against measurements, and such a one also has the error of the face's vacuum level. The lines are for this coverage, and include the field of the species in the other cells. In three PBEsol tests outside metals, a quarter of the coverage moved a line by 0.14 to 0.37 eV, or 14 to 27% of the species' change to the vacuum level. A line also depends on its structure: bonds 0.02 Å shorter moved one molecule's Hf 4f by 0.22 eV.", "substrate": {"about": "Its own lines are of a hole in a supercell of 64 atoms of the bulk crystal, at the slab's calculated lattice. The scales' crystals have lattices of their own, so even a pure metal's line can differ a little from the one that sets its scale.", "binding_energy_eV": {"Cu 2p3/2": {"r²SCAN": 932.8, "RPBE": 932.81, "PBEsol": 932.81}}, "clean_face's_work_function_eV": {"r²SCAN": 4.85, "RPBE": 4.61, "PBEsol": 4.92}, "work_function_with_the_species_in_r²SCAN_eV": 3.85}, "lines": [{"line": "O 1s", "atom": "O1", "which_is": "O in BuOH, bonded to H and C, and to Cu of the surface", "atoms_like_it_with_itself": 1, "bond_lengths_ang": {"H": [0.97], "C": [1.45], "surface Cu": [2.17]}, "height_over_the_clean_face's_outermost_heavy_atom_ang": 2.3, "binding_energy_eV": {"r²SCAN": 532.87, "RPBE": 532.84, "PBEsol": 532.83}, "shifts": [{"from": "free BuOH's O bonded to H and C", "eV": {"r²SCAN": -0.93, "RPBE": -1.15, "PBEsol": -0.96}, "initial-state_part_in_r²SCAN_eV": 2.09, "final-state_part_in_r²SCAN_eV": -3.02}], "in_r²SCAN": {"bader_charge_without_and_with_the_hole_e": [-1.2, -0.83], "species'_gain_of_bader_electrons_with_the_hole": 0.44, "correction_for_the_hole's_images_already_included_eV": -0.04}}, {"line": "C 1s", "atom": "C2", "which_is": "C in BuOH, bonded to 2 H, O and C", "atoms_like_it_with_itself": 1, "bond_lengths_ang": {"H": [1.1, 1.1], "O": [1.45], "C": [1.51]}, "height_over_the_clean_face's_outermost_heavy_atom_ang": 3.2, "binding_energy_eV": {"r²SCAN": 286.51, "RPBE": 286.46, "PBEsol": 286.37}, "shifts": [{"from": "free BuOH's C bonded to 2 H, O and C", "eV": {"r²SCAN": -0.73, "RPBE": -0.93, "PBEsol": -0.81}, "initial-state_part_in_r²SCAN_eV": 1.41, "final-state_part_in_r²SCAN_eV": -2.14}], "in_r²SCAN": {"bader_charge_without_and_with_the_hole_e": [0.45, -0.63], "species'_gain_of_bader_electrons_with_the_hole": 0.39, "correction_for_the_hole's_images_already_included_eV": -0.11}}, {"line": "C 1s", "atom": "C3", "which_is": "C in BuOH, bonded to 2 H and 2 C", "atoms_like_it_with_itself": 2, "bond_lengths_ang": {"H": [1.1, 1.1], "C": [1.52, 1.52]}, "height_over_the_clean_face's_outermost_heavy_atom_ang": 3.4, "doubt": "With a hole in every cell the work function is under 2 eV, so the species probably draws too many electrons. In one such test, putting the holes twice as far apart cut those by 30%, and the line by 0.11 eV.", "binding_energy_eV": {"r²SCAN": 284.82, "RPBE": 284.86, "PBEsol": 284.74}, "shifts": [{"from": "free BuOH's C bonded to 2 H and 2 C (the mean of 2 such atoms, at 290.44 eV in r²SCAN, which lie from 290.39 to 290.48)", "eV": {"r²SCAN": -0.77, "RPBE": -0.93, "PBEsol": -0.84}, "initial-state_part_in_r²SCAN_eV": 1.1, "final-state_part_in_r²SCAN_eV": -1.87}], "in_r²SCAN": {"bader_charge_without_and_with_the_hole_e": [0.06, -1.07], "species'_gain_of_bader_electrons_with_the_hole": 0.3, "range_of_the_like_atoms'_initial-state_shifts_from_this_one_eV": [0.0, 0.22], "correction_for_the_hole's_images_already_included_eV": -0.18}}, {"line": "C 1s", "atom": "C4", "which_is": "C in BuOH, bonded to 3 H and C", "atoms_like_it_with_itself": 1, "bond_lengths_ang": {"H": [1.09, 1.09, 1.1], "C": [1.52]}, "height_over_the_clean_face's_outermost_heavy_atom_ang": 3.5, "doubt": "With a hole in every cell the work function is under 2 eV, so the species probably draws too many electrons. In one such test, putting the holes twice as far apart cut those by 30%, and the line by 0.11 eV.", "binding_energy_eV": {"r²SCAN": 284.65, "RPBE": 284.71, "PBEsol": 284.55}, "shifts": [{"from": "free BuOH's C bonded to 3 H and C", "eV": {"r²SCAN": -0.93, "RPBE": -1.08, "PBEsol": -0.98}, "initial-state_part_in_r²SCAN_eV": 0.97, "final-state_part_in_r²SCAN_eV": -1.9}], "in_r²SCAN": {"bader_charge_without_and_with_the_hole_e": [0.05, -1.12], "species'_gain_of_bader_electrons_with_the_hole": 0.29, "correction_for_the_hole's_images_already_included_eV": -0.19}}, {"line": "Cu 2p3/2", "atom": "Cu5", "which_is": "surface Cu bonded to 9 Cu, and to O of the species", "atoms_like_it_with_itself": 1, "bond_lengths_ang": {"Cu": "2.53 to 2.56", "species O": [2.17]}, "height_over_the_clean_face's_outermost_heavy_atom_ang": 0.1, "binding_energy_eV": {"r²SCAN": 932.43, "RPBE": 932.44, "PBEsol": 932.44}, "shifts": [{"from": "the substrate's own line", "eV": {"r²SCAN": -0.37, "RPBE": -0.37, "PBEsol": -0.37}, "initial-state_part_in_r²SCAN_eV": -0.38, "final-state_part_in_r²SCAN_eV": 0.01}], "in_r²SCAN": {"bader_charge_without_and_with_the_hole_e": [0.15, 0.65], "correction_for_the_hole's_images_already_included_eV": 0.0}}], "agreement_of_the_functionals": {"shifts_whose_sign_they_agree_on": 5, "shifts_whose_sign_they_disagree_on": 0, "their_mean_span": "0.15 eV, or 20% of the shifts' mean size"}, "clean_face's_top_atoms'_binding_energies_in_r²SCAN_eV": ["Cu bonded to 9 Cu, 0.0 Å deep: 932.48", "Cu bonded to 12 Cu, 2.0 Å deep: 932.77"], "structure": {"about": "In Å, with z along the outward normal. The atoms with lines are numbered, and the rest of the species and the slab's nearest atoms follow.", "cell_ang": [[10.07, 0.0, 0.0], [-5.035, 8.721, 0.0], [0.0, 0.0, 21.0]], "atoms": ["O1 0.00 0.00 0.00", "C2 0.98 -0.50 0.94", "C3 -0.42 -2.62 1.15", "C4 -0.37 -4.14 1.22", "Cu5 0.11 -0.20 -2.16", "C 0.95 -2.01 0.92", "H 0.23 -4.48 2.07", "H -1.37 -4.57 1.31", "H 0.08 -4.55 0.31", "H -0.86 -2.21 2.06", "H -1.09 -2.31 0.33", "H 1.66 -2.37 1.68", "H 1.35 -2.37 -0.05", "H 0.71 -0.13 1.93", "H 1.97 -0.13 0.67", "H -0.04 0.96 0.07", "Cu 1.38 -2.39 -2.28", "Cu -1.17 -2.39 -2.28", "Cu -2.43 -0.20 -2.28", "Cu 1.37 2.00 -2.28", "Cu 2.64 -0.19 -2.28", "Cu 0.11 -1.64 -4.27", "Cu -1.13 0.52 -4.27", "Cu 1.36 0.52 -4.27", "Cu -1.16 2.01 -2.29", "Cu 0.10 -4.56 -2.27", "Cu -2.41 4.16 -2.27", "Cu 3.89 -2.38 -2.27", "Cu 2.62 4.16 -2.26"]}, "run_times": ["the ground state of a slab in VASP, in PBEsol and then RPBE and then r²SCAN (79 atoms): 1,943 s on 16 vCPUs (Intel Xeon).", "a core hole of a slab in VASP, in PBEsol and then RPBE and then r²SCAN, 5 runs (79 atoms): 1,610 to 2,476 s each on 16 vCPUs (AMD EPYC, Intel Xeon)."]}